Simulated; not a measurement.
{"formula": "RbBa2P5O15", "space_group": "Pc", "property": "the gap and the moments in a hybrid functional", "method": {"name": "a hybrid functional, starting from the crystal as relaxed in r²SCAN", "program": "dft", "settings": {"hybrid": "r2SCAN0"}, "run_in": "r²SCAN0", "as_run": ["The DFT code calculated the crystal as relaxed in r²SCAN, with no atom moved, in r²SCAN0, which has 25% exact exchange at every range, with the rest of exchange and correlation from r²SCAN."], "in_general": "Bands and any moments are made self-consistent in the hybrid from the ground state's magnetic order, with atoms held and without spin–orbit coupling. The less a crystal screens, the more exact exchange it needs. In our tests against 125 nonmagnetic solids' measured gaps, HSE06 was mostly nearer where PBE0 gave under 5 eV, which averaged 0.5 too wide. PBE0 was nearer above. Beyond 6.5 eV both fell short. The DFT code gives the levels and the moments, and our own scripts find the band edges among them."}, "notes": ["The DFT code calculated the crystal as relaxed in r²SCAN, with no atom moved, in r²SCAN0, which has 25% exact exchange at every range, with the rest of exchange and correlation from r²SCAN."], "structure": {"cell": {"a": 8.716, "b": 7.334, "c": 13.935, "beta": 128.48}, "sites": [["Rb", "2a", 0, 0.1412, 0.0004], ["Ba", "2a", 0.1829, 0.3402, 0.3788], ["Ba", "2a", 0.5922, 0.3707, 0.2904], ["P", "2a", 0.0921, 0.3933, 0.6082], ["P", "2a", 0.3924, 0.158, 0.985], ["P", "2a", 0.4161, 0.152, 0.7836], ["P", "2a", 0.7601, 0.3456, 0.6195], ["P", "2a", 0.8058, 0.0494, 0.1866], ["O", "2a", 0.1987, 0.455, 0.1986], ["O", "2a", 0.2353, 0.2242, 0.646], ["O", "2a", 0.2953, 0.013, 0.4789], ["O", "2a", 0.3289, 0.2117, 0.8533], ["O", "2a", 0.361, 0.3239, 0.0338], ["O", "2a", 0.4242, 0.049, 0.2773], ["O", "2a", 0.5777, 0.3591, 0.4899], ["O", "2a", 0.5896, 0.2674, 0.8291], ["O", "2a", 0.621, 0.1231, 0.0555], ["O", "2a", 0.7587, 0.1634, 0.6816], ["O", "2a", 0.8112, 0.1244, 0.2882], ["O", "2a", 0.8167, 0.4961, 0.7075], ["O", "2a", 0.9364, 0.2987, 0.616], ["O", "2a", 0.979, 0.0825, 0.1922], ["O", "2a", 0.9947, 0.435, 0.4769]], "relaxed_in": "r²SCAN", "starting_structure": "a measured one from the Crystallography Open Database"}, "values": {"band_gap_by_r²SCAN0_in_eV": 8.23}, "notes_on_the_results": {"notes": ["Band gap (r²SCAN0): 8.23 eV, indirect, from the zone-boundary point k = (0.5, 0.5, 0) to Γ. The least direct gap is 8.27 eV, at Γ. r²SCAN's own gap is 6.00 eV, and its least direct gap is 6.03 eV. Here k is in the reciprocal axes of the conventional cell."]}, "run_times": {"this_calculation": ["r²SCAN0 single point with band energies (46 atoms, 8 k-points, bands at 5 k-points): 1.7 min on 16 vCPUs (AMD EPYC)."]}}